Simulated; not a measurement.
{"reaction": "CoI(CO)4 → CoI(CO)3 + CO", "what": "Loss of CO from tetracarbonyliodocobalt as a neutral molecule, in the gas", "ligands": {"CO": "carbonyl"}, "about": "Each species is calculated as one uncharged molecule in vacuum, in its lowest form found, whatever its form in a real solid, liquid or vapour. Molecules are chosen to fill series, and some have never been made.", "series": ["Loss of CO from Co(CO)4Z as a neutral molecule, in the gas"], "method": {"program": "The DFT code, in Gaussian basis sets, with all electrons and scalar relativity (X2C).", "structures": "Shapes, conformers and spins were searched with the learned potential OrbMol-v2. The lowest few of each spin were then relaxed in PBE0-D3(BJ), which also gave the harmonic vibrations. That used x2c-TZVPPall on C and H, and the energies' basis on other atoms.", "energies": "Single points on those structures, each with a search for lower electronic states, in x2c-TZVPPall (quadruple zeta from K on) with added diffuse functions, and with no counterpoise correction. Open shells are unrestricted, and so is a singlet where that lowers it. Each species has the spin that is lowest in ωB97M-V, which is the main method. ωB97M(2) is a double hybrid. Its second-order term can fail badly for a partly filled d shell, above all in the first row.", "CCSD(T)": "On restricted Hartree–Fock orbitals, in x2c-TZVPPall, plus MP2's change on going to x2c-QZVPPall with added diffuse functions. Hf to Hg instead have cc-pwCVTZ-PP and cc-pwCVQZ-PP, with core potentials. The valence is correlated, with any shells just under it, and the rest is frozen. It isn't extrapolated to a complete basis.", "thermal_terms": "An ideal gas at 1 bar, of rigid rotors with PBE0-D3(BJ)'s unscaled harmonic vibrations. The entropy of modes under about 100 cm⁻¹ is damped by Grimme's formula. Only one conformer counts, so entropies and free energies of floppy molecules are rough. All the methods share these terms, and the spin–orbit shift.", "charges_and_bond_orders": "Intrinsic charges and spin populations come from the DFT code's own form of intrinsic atomic orbitals, and bond orders are Wiberg–Mayer indices in similar orbitals.", "spin_orbit_coupling": "Its shift is that of self-consistent two-component PBE0, in a triple-zeta basis with spin–orbit core potentials on heavy atoms. A light degenerate radical has its first-order lowering instead, and a free F, Cl or Br atom has its hydride's shift plus that lowering (an atom's from the DFT code's built-in PBE atom)."}, "check_against_measurements": "On 25 measured binding enthalpies of neutral ligands (mostly CO on transition metals, and amines and ethers on group 13), ωB97M-V is off by a mean of 13 kJ/mol (12%), and misses the marks that were set beforehand. Its changes between like molecules are 52% off, and 23 of the 27 clear ones have the right sign. The other methods' mean errors are PBE0-D3(BJ) 14% (a miss), r²SCAN-D4 17% (a miss), ωB97M(2) 27% (a miss), CCSD(T) 9.9% on 18. CCSD(T)'s leaves out 2 cases with a free Cu atom or opposed spins, withheld by a rule made after this check showed that such values can be far off.", "check_of_the_search": "Of 139 random reactions that were searched again, with 2.5 times the effort and other random starts, 0 of 263 species and 2 of 32 saddles came out over 4 kJ/mol lower. The largest fall in a barrier was 41 kJ/mol (13%). The reaction enthalpies moved by a mean of 0.1 kJ/mol (0.04%). That leaves out 1 whose repeat hadn't ended.", "doubts": ["Some of these results are doubtful; see the notes after them."], "products_less_reactants": {"enthalpy_at_298_K_kJ_per_mol": {"ωB97M-V": 15.6, "PBE0-D3(BJ)": 45.1, "r²SCAN-D4": 91.9, "ωB97M(2)": 207.4, "CCSD(T)": 77.7}, "agreement": "The 5 values agree on its sign. They span 192 kJ/mol, or 1231% of ωB97M-V's.", "its_parts_kJ_per_mol": {"ωB97M-V electronic energy": 23.5, "spin–orbit shift": 1.1, "PBE0-D3(BJ) zero-point energy": -14.1, "heating to 298 K": 5.0}, "PBE0-D3(BJ)_entropy_at_298_K_J_per_mol_K": 181, "ωB97M-V_Gibbs_energy_at_1_bar_kJ_per_mol": {"298 K": -38, "500 K": -75, "700 K": -111}, "D3(BJ)_dispersion's_part_of_PBE0's_value_kJ_per_mol": 11.6}, "the_broken_bond_in_PBE0-D3(BJ)": {"ligand": "CO", "distances_Å": {"Co–C": 1.805}, "bond_order": 0.62, "relaxed_force_constant_N_per_m": 209, "ligand's_intrinsic_charge_e": -0.11, "ligand's_Bader_charge_e": -0.09, "electronic_energy_to_part_the_unrelaxed_fragments_kJ_per_mol": 164, "their_relaxation_afterwards_kJ_per_mol": {"the rest": -111, "the ligand": 0}}, "ceilings_on_the_rate": {"method": "A rough ceiling, as no path was searched: the equilibrium constant, times the rate at which the two products would rejoin if every collision of hard spheres 5 Å across did so, and at most kT/h. A barrier to rejoining, a change of spin or the need to line up makes the real rate lower, perhaps by powers of ten. It's the forward rate alone, in the high-pressure limit, so a small molecule at a reactor's pressure can be far slower, and a surface far faster. The rates aren't checked against measurements, and an error of 10 kJ/mol changes one 8-fold at 300 °C. The methods share their entropies, whose error can be tenfold too, and isn't in the spread.", "200 °C": {"log10_of_the_rate_per_s": {"ωB97M-V": 13.0, "PBE0-D3(BJ)": 13.0, "r²SCAN-D4": 9.2, "ωB97M(2)": -3.5, "CCSD(T)": 10.8}, "spread_across_methods_in_powers_of_ten": 16.5, "at the cap that kT/h sets": ["ωB97M-V", "PBE0-D3(BJ)"]}, "300 °C": {"log10_of_the_rate_per_s": {"ωB97M-V": 13.1, "PBE0-D3(BJ)": 13.1, "r²SCAN-D4": 10.9, "ωB97M(2)": 0.4, "CCSD(T)": 12.2}, "spread_across_methods_in_powers_of_ten": 12.7, "at the cap that kT/h sets": ["ωB97M-V", "PBE0-D3(BJ)"]}, "400 °C": {"log10_of_the_rate_per_s": {"ωB97M-V": 13.1, "PBE0-D3(BJ)": 13.1, "r²SCAN-D4": 12.1, "ωB97M(2)": 3.2, "CCSD(T)": 13.1}, "spread_across_methods_in_powers_of_ten": 10.0, "at the cap that kT/h sets": ["ωB97M-V", "PBE0-D3(BJ)", "CCSD(T)"]}}, "species": [{"species": "CoI(CO)4", "name": "tetracarbonyliodocobalt", "formula": "C4CoIO4", "spin": "singlet", "spins_tried": ["singlet", "triplet"], "starts_relaxed": {"by the learned potential": 34, "by DFT, until clearly higher": 7}, "in_PBE0-D3(BJ)": {"bonds_to_the_centre": [{"ligand": "I", "count": 1, "distances_Å": {"Co–I": 2.583}, "bond_order": 0.5, "relaxed_force_constant_N_per_m": 135, "ligand's_intrinsic_charge_e": -0.26}, {"ligand": "CO", "count": 3, "distances_Å": {"Co–C": 1.805}, "bond_order": 0.62, "relaxed_force_constant_N_per_m": 209, "ligand's_intrinsic_charge_e": -0.11}, {"ligand": "CO", "count": 1, "distances_Å": {"Co–C": 1.75}, "bond_order": 0.78, "relaxed_force_constant_N_per_m": 312, "ligand's_intrinsic_charge_e": -0.04}], "angles_degrees": {"C–Co–C": [94, 119, 120], "C–Co–I": [86, 180]}, "centre's_charge_e": {"intrinsic": 0.64, "Bader": 0.62}, "dipole_moment_D": 2.56, "highest_filled_level_eV": -7.09, "orbital_gap_eV": 4.44, "zero_point_energy_kJ_per_mol": 90.8, "entropy_at_298_K_J_per_mol_K": 447, "strongest_harmonic_infrared_bands_[cm⁻¹,km/mol]": [[378, 18], [456, 37], [590, 230], [2156, 2291], [2213, 370]], "atoms_Å": "Co 0.000 0.000 0.000; I 0.084 -1.498 -2.102; C -1.479 -0.936 0.440; O -2.406 -1.525 0.714; C 1.626 -0.681 0.387; O 2.645 -1.111 0.628; C -0.132 1.380 -1.156; O -0.213 2.243 -1.884; C -0.056 1.013 1.426; O -0.091 1.667 2.350"}}, {"species": "CoI(CO)3", "name": "tricarbonyliodocobalt", "formula": "C3CoIO3", "spin": "triplet", "⟨S²⟩_in_ωB97M-V": 2.039, "spins_tried": ["singlet", "triplet"], "electronic_energies_of_other_low_spins_over_this_one_kJ_per_mol": {"singlet": {"ωB97M-V": 47.9, "PBE0-D3(BJ)": 36.8, "r²SCAN-D4": 19.5, "ωB97M(2)": -76.2}}, "starts_relaxed": {"by the learned potential": 34, "by DFT, until clearly higher": 11}, "in_PBE0-D3(BJ)": {"bonds_to_the_centre": [{"ligand": "I", "count": 1, "distances_Å": {"Co–I": 2.451}, "bond_order": 0.55, "relaxed_force_constant_N_per_m": 150, "ligand's_intrinsic_charge_e": -0.51}, {"ligand": "CO", "count": 3, "distances_Å": {"Co–C": 1.875}, "bond_order": 0.59, "relaxed_force_constant_N_per_m": 166, "ligand's_intrinsic_charge_e": -0.1}], "angles_degrees": {"C–Co–C": [101], "C–Co–I": [117]}, "centre's_charge_e": {"intrinsic": 0.81, "Bader": 0.77}, "centre's_intrinsic_spin_population": 1.81, "dipole_moment_D": 3.31, "highest_filled_level_eV": -7.04, "orbital_gap_eV": 4.26, "zero_point_energy_kJ_per_mol": 63.3, "entropy_at_298_K_J_per_mol_K": 430, "strongest_harmonic_infrared_bands_[cm⁻¹,km/mol]": [[217, 24], [395, 55], [474, 9], [2167, 1634], [2213, 514]], "atoms_Å": "Co 0.000 0.000 0.000; I 0.467 -2.291 -0.735; C -1.795 0.424 0.341; O -2.889 0.623 0.531; C 0.490 1.378 -1.174; O 0.806 2.163 -1.921; C 0.823 0.557 1.590; O 1.345 0.836 2.551"}}, {"species": "CO", "name": "carbon monoxide", "formula": "CO", "smiles": "[C-]#[O+]", "spin": "singlet"}], "notes_on_the_results": {"doubts": ["ωB97M-V's reaction energy is 62 kJ/mol below CCSD(T)'s 86 (both electronic), so the main value is unsure.", "The reaction energy by ωB97M(2) lies 115 kJ/mol outside the range of ωB97M-V, PBE0-D3(BJ) and r²SCAN-D4. Either side may be wrong, as where one determinant describes a species badly.", "The methods disagree on the spin of CoI(CO)3: the singlet is lower in ωB97M(2). Every value is for the triplet.", "CCSD(T) is unsure for CoI(CO)4, whose T1 diagnostic is 0.046."]}, "run_times": ["search over shapes, conformers and spins, with the learned potential OrbMol-v2, 3 runs (2 to 10 atoms): 11 to 107 s each on 4 vCPUs (AMD EPYC, Intel Xeon).", "PBE0-D3(BJ) relaxations and vibrations, in the DFT code (10 atoms): 3,677 s on 8 vCPUs (Intel Xeon).", "single points in four functionals, with PBE0's charges and bond orders, in the DFT code (10 atoms): 479 s on 8 vCPUs (AMD EPYC).", "PBE0-D3(BJ) relaxations and vibrations, in the DFT code, 2 runs (2 to 8 atoms): 6 to 4,532 s each on 4 vCPUs (AMD EPYC).", "single points in four functionals, with PBE0's charges and bond orders, in the DFT code, 3 runs (2 to 8 atoms): 9 to 686 s each on 4 vCPUs (AMD EPYC).", "PBE0 single points without and with spin–orbit coupling, in the DFT code, 3 runs (2 to 10 atoms): 3 to 233 s each on 4 vCPUs (AMD EPYC).", "CCSD(T) in a triple-zeta basis, and MP2 in a quadruple-zeta one, in the DFT code (10 atoms): 628 s on 16 vCPUs (AMD EPYC).", "CCSD(T) in a triple-zeta basis, and MP2 in a quadruple-zeta one, in the DFT code, in which at least one calculation stopped for want of memory (8 atoms): 378 s on 16 vCPUs (AMD EPYC).", "CCSD(T) in a triple-zeta basis, and MP2 in a quadruple-zeta one, in the DFT code (8 atoms): 893 s on 32 vCPUs (AMD EPYC).", "CCSD(T) in a triple-zeta basis, and MP2 in a quadruple-zeta one, in the DFT code (2 atoms): 3 s on 4 vCPUs (AMD EPYC).", "PBE0-D3(BJ) single points of the two unrelaxed fragments, in the DFT code (8 atoms): 33 s on 4 vCPUs (AMD EPYC)."]}